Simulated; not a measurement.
{"formula": "Sr3RhN3", "space_group": "P6_3/m", "property": "band gap", "method": {"name": "HSE06, without phonons or spin–orbit coupling", "program": "dft"}, "notes": ["The remaining notes are on the crystal's structure and ground state.", "r²SCAN can give a metal moments that are too large, or that the real one lacks, and can choose the wrong order."], "caution": "Some of these results are doubtful; see the notes after them.", "values": {"band_gap_eV": 0.09, "gap_type": "direct", "valence_top_at": "M", "conduction_bottom_at": "M", "least_direct_gap_eV": 0.09}, "structure": {"cell": {"a": 7.675, "c": 5.297}, "sites": [["Sr", "6h", 0.363, 0.0941, 0.25], ["Rh", "2c", "1/3", "2/3", 0.25], ["N", "6h", 0.106, 0.7002, 0.25]], "relaxed_in": "r²SCAN", "starting_structure": "a calculated one from the Materials Project"}, "ground_state": {"method": "r²SCAN", "program": "dft", "energy_above_hull_meV_per_atom": 59, "band_gap_eV": 0.0, "magnetic_order": "ferromagnetic", "kind_of_order_is_decided_in_this_method": false}, "notes_on_the_results": {"notes": ["HSE06 loses the moments that r²SCAN has, so its result is for a state without any.", "The remaining notes are on the crystal's structure and ground state.", "The magnetic order is undecided, since the lowest states are too close to rank with confidence."], "on_the_method": {"known_error": "In our tests on 13 compounds of Ru, Rh or Os without moments, to which it gave under 2.3 eV, HSE06's gap was always wider than the measured one, by 0.35 eV on average."}}, "run_times": {"this_property": ["HSE06 single point with band energies, 2 runs (14 atoms, 80 k-points, spin-polarised): 4.5 min (bands at 5 k-points) and 5.5 min (bands at 7 k-points) on 16 vCPUs (AMD EPYC).", "PBEsol+U single point (14 atoms, 12 k-points, spin-polarised): 8 s on 4 vCPUs (AMD EPYC).", "HSE06 single point (14 atoms, 80 k-points, spin-polarised): 97 s on 16 vCPUs (AMD EPYC).", "Together these used 3.1 vCPU-hours."]}}